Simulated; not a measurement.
{"formula": "YSeF", "space_group": "P6_3/mmc", "property": "spin–orbit splittings at the band edges", "method": {"name": "r²SCAN with spin–orbit coupling", "program": "dft", "known_error": "In our tests on 11 semiconductors with no atom heavier than tellurium, r²SCAN's split-off energies were typically 5% under the measured ones (in Carrier and Wei, arXiv:cond-mat/0403409), while its gaps are usually too narrow, and its spin splittings have had only one test against measurement (Sakano et al., arXiv:1205.3005)."}, "notes": ["The bands, and so the gap, were made self-consistent with spin–orbit coupling, with no atom moved.", "The crystal has an inversion, which with time reversal keeps every level twofold, so no band's spins are split.", "The remaining notes are on the crystal's structure and ground state.", "The gap in r²SCAN is typically 20 to 30% too narrow, by our tests."], "caution": "The crystal's structure or ground state is in some doubt; see the notes after the results.", "structure": {"cell": {"a": 4.082, "c": 17.804}, "sites": [["Y", "2a", 0, 0, 0], ["Y", "2c", "1/3", "2/3", 0.25], ["Se", "4f", "1/3", "2/3", 0.089], ["F", "2b", 0, 0, 0.25], ["F", "2d", "1/3", "2/3", 0.75]], "relaxed_in": "r²SCAN", "starting_structure": "a calculated one from the Alexandria database"}, "values": {"r²SCAN_gap_without_the_coupling_eV": 2.25, "r²SCAN_gap_with_the_coupling_eV": 2.11, "valence_top_at": "Γ", "conduction_bottom_at": "M", "valence_spin_splitting_meV": 0, "valence_spin_splitting_coefficient_α_eV_Å": 0, "conduction_spin_splitting_meV": 0, "conduction_spin_splitting_coefficient_α_eV_Å": 0}, "ground_state": {"method": "r²SCAN", "program": "dft", "energy_above_hull_meV_per_atom": 39, "magnetic_order": "none"}, "notes_on_the_results": {"notes": ["Without the coupling, neither edge is a threefold level that lies clear of the other bands, so no split-off energy is given.", "The remaining notes are on the crystal's structure and ground state.", "Another structure of this formula, one from the Materials Project in space group P2_1/m, lies 27 meV per atom below the crystal."]}, "run_times": {"this_property": ["r²SCAN+SOC single point with band energies (12 atoms, 72 k-points, with a search for the band edges over many further k-points): 6 s on 16 vCPUs (AMD EPYC)."]}}